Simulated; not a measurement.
{"formula": "SmNi2Sb2", "space_group": "P4/nmm", "property": "Mössbauer parameters", "of": {"nucleus": "121Sb"}, "method": {"name": "r²SCAN", "program": "our DFT code", "known_error": "In our tests its isomer shifts missed 16 measured ones by 0.5 mm/s on average, and its quadrupole couplings missed 83 measured ones of various elements, three of them Sb's, by 10% in the median."}, "notes": ["The parameters are for atoms at rest. Velocities are for the γ ray of 37.13 keV. The coupling is eQVzz, for the ground level's tabulated quadrupole moment Q of −543 mb (Stone, IAEA, INDC(NDS)-0833, 2021). A site's number counts its element's sites in the structure's order.", "The isomer shift is against InSb, from the density at the nucleus by a straight line that is fitted to the measured shifts of 16 sites. In our tests that line put InSb itself at +0.47 mm/s, and not at zero. How well it ranks similar crystals hasn't been tested. Any hyperfine field from the 4f moments of Sm is left out.", "Spin–orbit coupling is left out, which can move the gradients at and beside Sb. In our tests it moved some heavy elements' by next to nothing, and Bi's in Bi₂Se₃ by over half.", "The remaining notes are on the crystal's structure and ground state.", "Sm is calculated as trivalent, with its 4f electrons held in the core, so their moment and levels are left out. Its PAW file is pslibrary's, regenerated with an added f projector that was set by agreement with VASP.", "The ground state's values with spin–orbit coupling are our DFT code's without it, plus the changes that VASP finds in r²SCAN, since our DFT code can't add it with our PAW files that hold 4f electrons in the core."], "caution": "The crystal's structure or ground state is in some doubt; see the notes after the results.", "values": {"sites": {"Sb1": {"isomer_shift_mm_per_s": 0.29, "quadrupole_coupling_mm_per_s": 7.7, "Vzz_1e21_V_per_m2": -17.6, "asymmetry": 0, "Vzz_axis": "along c"}, "Sb2": {"isomer_shift_mm_per_s": 2.43, "quadrupole_coupling_mm_per_s": 0.34, "Vzz_1e21_V_per_m2": -0.77, "asymmetry": 0, "Vzz_axis": "along c (towards a neighbouring Ni)"}}, "mean_isomer_shift_mm_per_s": 1.36}, "structure": {"origin_choice": 2, "cell": {"a": 4.432, "c": 9.908}, "sites": [["Sm", "2c", 0.25, 0.25, 0.2378], ["Ni", "2a", 0.75, 0.25, 0], ["Ni", "2c", 0.25, 0.25, 0.6237], ["Sb", "2b", 0.75, 0.25, 0.5], ["Sb", "2c", 0.25, 0.25, 0.874]], "relaxed_in": "r²SCAN", "starting_structure": "a calculated one from the Materials Project"}, "ground_state": {"method": "r²SCAN", "program": "our DFT code", "energy_above_hull_meV_per_atom": 26, "magnetic_order_without_4f_moments": "none"}, "notes_on_the_results": {"notes": ["By Löwdin's projections, Sb1's valence shell holds 1.64 s and 3.54 p electrons, of which the p orbital along the axis of Vzz holds 1.33 electrons, and the two across it 1.10 each on average; Sb2's valence shell holds 1.55 s and 3.81 p electrons, of which the p orbital along the axis of Vzz holds 1.26 electrons, and the two across it 1.27 each on average. These counts move charge from anions to cations, so they compare only between sites with like neighbours, and to about 0.03 electron. In our tests such counts followed large changes of a gradient, but not always those of about 10%. In a few test crystals an s electron was worth about −19 mm/s of shift, and a p electron +1.", "The remaining notes are on the crystal's structure and ground state.", "Learned potentials relaxed some other structures of this formula and put them higher, and DFT didn't calculate them, so one may still be lower."]}, "run_times": {"this_property": ["Our DFT code, r²SCAN single point with electric field gradients (10 atoms, 2,028 k-points): 32 s on 16 vCPUs (AMD EPYC).", "Our DFT code, r²SCAN single point with electric field gradients (10 atoms, 968 k-points): 42 s on 4 vCPUs (AMD EPYC).", "Our DFT code, r²SCAN single point (10 atoms, 486 k-points): 41 s on 4 vCPUs (AMD EPYC).", "Together these used 14 vCPU-minutes."]}}